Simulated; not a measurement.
{"formula": "BaHf(PO4)2", "space_group": "P-3m1", "property": "point defect", "of": {"defect": "interstitial Hf"}, "method": {"name": "r²SCAN supercell at one k-point, searched from several starting structures in PBEsol, corrected for its size, and set against HSE06's band edges", "program": "VASP 6.6.1, with our DFT code for the band edges and the permittivity, and pydefect 0.10.1 for the correction"}, "notes": ["Charges from +4 to −2 were calculated, in a supercell of 96 atoms whose images lie 10.5 Å apart. There, at one mean-value k-point, away from Γ, VASP relaxed ten defect structures with PBEsol, and then, with r²SCAN, the best at each charge that the defect held. A relaxation stops, often at its first step in the second functional, once it is predicted to gain under 4 meV more in the first or 8 meV in the second, and that gain is counted. One that runs out of steps may have up to 50 meV left. The size correction (after Kumagai and Oba) uses a static permittivity of 8.9 to 13.9 by axis.", "The band edges are HSE06's, by our DFT code, 6.3 eV apart. Aligned by the mean electrostatic potential, HSE06's valence-band top lies 0.80 eV below r²SCAN's, and its conduction-band bottom 0.38 eV above r²SCAN's, whose gap is 5.08 eV with the supercell's settings. These values leave out spin–orbit coupling, which narrows the ground state's gap by 0.02 eV. Unless it is said below, a deep level stays put while those edges move, so its depth changes by that edge's shift.", "Each charge's spin was chosen at a k-point that splits degenerate levels, and in PBEsol unless another came close there, so a higher one may be the true one. Only its likeliest places were calculated, so a lower one may have been missed. Only the nearest neighbours are listed, so longer bonds may be left out.", "The remaining notes are on the crystal's structure and ground state.", "The gap in r²SCAN is typically 20 to 30% too narrow, by our tests."], "caution": "Some of these results are doubtful; see the notes after them.", "structure": {"cell": {"a": 5.263, "c": 7.517}, "sites": [["Ba", "1a", 0, 0, 0], ["Hf", "1b", 0, 0, 0.5], ["P", "2d", "1/3", "2/3", 0.256], ["O", "2d", "1/3", "2/3", 0.0559], ["O", "6i", 0.1752, 0.8248, 0.3292]], "relaxed_in": "r²SCAN", "starting_structure": "a calculated one from the Materials Cloud three-dimensional crystals database, as copied in the data set Massive Atomic Diversity"}, "values": {"stable_charges": null, "transition_levels": null, "formation_energy_with_fermi_level_at_valence_band_top_eV": null, "formation_energy_with_fermi_level_in_mid_gap_eV": null}, "ground_state": {"method": "r²SCAN", "program": "our DFT code", "energy_above_hull_meV_per_atom": 8, "magnetic_order": "none"}, "notes_on_the_results": {"notes": ["The defect's levels aren't settled, since at a charge of +4 a run didn't finish or didn't settle, and at a charge of −1 the whole cell rearranged. Started from the same rearrangement, the perfect supercell falls by 0.17 eV in PBEsol, so at the search's rough settings the crystal itself isn't stable.", "The study goes on without counting those runs of the defect, so none of the numbers below is settled. That leaves no calculated state at a charge of +4, though one there may be stable. It may lie far lower, so any formation energy below may be far too high, and any charge beyond those that were calculated is a guess. Started from the distortion around one of the defect's states, the perfect supercell falls by 0.15 eV in PBEsol, and each state's energy may hold a gain of that kind. As the Fermi level rises through the gap, the defect's charge goes from +3 to +1, then 0. (+3/+1) lies 4.13 eV above the valence-band top and 2.14 eV below the conduction-band bottom. It takes more than one electron at once (negative U), and there the charge +2 lies 0.21 eV higher. (+1/0) lies 4.56 eV above the valence-band top and 1.70 eV below the conduction-band bottom.", "At a charge of +3, with one unpaired electron and 76% of the atoms' spin on one Hf, it has 7 O at 2.16 to 2.44 Å, and 2 O atoms have moved 1.0 to 1.1 Å off their sites. At a charge of +1, with one unpaired electron and 78% of the atoms' spin on two Hf, it has 3 O at 1.89 to 2.28 Å, and one O atom has moved 1.4 Å away from it. At a charge of 0, it has 3 O at 1.91 to 2.29 Å, and one O atom has moved 1.5 Å away from it.", "Formation energy, not settled: 3.80 eV with the Fermi level in mid-gap (−5.59 eV at the valence-band top and 7.22 eV at the conduction-band bottom), under the conditions of growth that favour the defect most, with a chemical potential, counted from the element at 0 K, of −4.15 eV for Hf, in equilibrium with elemental P, solid Ba₃(PO₄)₂ from the Materials Project and solid HfO₂ from the Materials Project. Under the conditions that favour it least, it costs 5.70 eV more. Where the energy is below zero, the defect would form until it had moved the Fermi level.", "At a charge of +1 the defect can capture a hole from the valence-band top, which frees 3.92 eV. Its luminescence isn't settled, since its levels aren't, so these numbers are only for information. The atoms then move, by 23.6 amu^½ Å in mass-weighted distance, and give 1.19 eV to phonons, so the emission peaks at 2.73 eV. Of that relaxation, 0.55 eV is the correction for the cell's size, mostly for the ions' polarisation beyond it. The motion and its forces are only those within the cell. By the forces that set off that motion, the phonons' mean energy is 76 meV, and so the Huang–Rhys factor is 16. That makes the band 0.71 eV wide at half its height in the cold, and 0.75 eV at 300 K. The two states' parabolas cross 1.6 eV up, which is the classical barrier to capture without light. Any error in HSE06's gap passes into these energies. This capture is at the level (+2/+1), 3.92 eV above the valence-band top and 2.34 eV below the conduction-band bottom. That isn't among the levels above, since the state at a charge of +2 misses being stable by 0.21 eV where it comes nearest. In that state, it has 7 O at 2.14 to 2.51 Å, and 2 O atoms have moved 1.0 Å off their sites.", "At a charge of +4 and −1 at least one starting structure didn't settle, or rearranged the whole cell, and is left out. Where Hf has a partly filled d or f shell, its levels are less sure, since r²SCAN misplaces such a shell.", "These further numbers aren't settled. Another state at a charge of −1 isn't counted, since the whole cell rearranged. If it is counted, then by r²SCAN's own states, at +3, +2, +1, 0, −1 and −2, (0/−1) lies 0.49 eV below the conduction-band bottom. A rearranged cell's energy may include the 0.17 eV that the perfect supercell gains too.", "The remaining notes are on the crystal's structure and ground state.", "The crystal lies 8 meV per atom above another structure of this formula, one from the Materials Project in space group C2/m."], "on_the_method": {"known_error": "This sort of defect wasn't checked systematically, but donors' levels deeper than 0.1 eV were 0.4 eV from measured ones on average, and anion vacancies' 0.6 eV; formation energies were 0.5 eV off for Schottky and Frenkel pairs, nearly all in halides, and a like calculation of neutral oxygen vacancies was 0.8 eV off."}}, "run_times": {"this_property": ["Our DFT code, r²SCAN single point (12 atoms, 75 k-points): 4 s on 4 vCPUs (AMD EPYC).", "Our DFT code, HSE06 single point with band energies (12 atoms, 36 k-points, bands at 1 k-point): 23 s on 16 vCPUs (AMD EPYC).", "Our DFT code, r²SCAN single point with band energies (12 atoms, 144 k-points, bands at 4 k-points): 5 s on 4 vCPUs (AMD EPYC).", "Our DFT code, r²SCAN DFPT Γ-point phonons, permittivity and Born charges with their ground state (12 atoms, 75 k-points, further k-points of its own for the field's response): 17 s on 16 vCPUs (AMD EPYC).", "pydefect, finite-size charge corrections, 16 runs: 2 to 3 s each on 4 vCPUs, summing to 34 s.", "Its runs, timed or not, include those on the perfect crystal, and any on an element, but not those behind its hull of competing phases."]}}